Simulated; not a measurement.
{"formula": "SrV2O5", "space_group": "Pmmn", "property": "lattice thermal conductivity", "of": {"temperature_K": 600}, "method": {"name": "the phonons' Boltzmann equation with three-phonon, four-phonon and isotope scattering but none by spins, and wave-like tunnelling between branches, on forces from r²SCAN+U", "program": "The DFT code, phono3py 4.13 and FourPhonon 1.3, with our own scripts for the force constants", "known_error": "In our test of r²SCAN near 300 K on 44 crystals that are bonded in three dimensions, it lay typically 13% above single crystals' measured values and 50% above polycrystals', and one in ten was off by a factor of 2. None of those was a metal or a magnet, or held hydrogen."}, "notes": ["The crystal is taken as perfectly ordered, and any mixing of its elements on one kind of site, as in a solid solution, would usually lower the conductivity, and greatly if their masses differ widely.", "The conductivity is a mean over directions, for the perfect lattice as it is at 0 K, whether or not that survives to this temperature.", "The force constants were fitted to the forces in 86 randomly displaced supercells, with Born charges found by perturbation theory with PBEsol+U, on the crystal as relaxed in that, with a U of 2.4 eV on V.", "The forces are those of the antiferromagnetic state that was calculated, at 0 K. Heat that the spins carry is left out, and so is their scattering of phonons. That scattering would lower the lattice's part, above all where the spins are disordered. In our test at 300 K, MnF₂, MnO and MnTe, and NiO and Fe₂O₃ with a U, came out at 0.7 to 1.4 times their measured conductivities, but Cr₂O₃ at 3.4 times.", "The strongest bonds set the cubic forces' share, which says little of a loosely held atom.", "The carriers' medians are weighted by the heat that each mode carries, and that of the free path needn't be the product of the other two. These medians follow whichever modes still carry the heat, so more scattering can raise them.", "The carriers' speed along a direction is only its part that way, and the figures that name no direction are of the mean.", "Branches are counted from the lowest at each wavevector.", "The phonons' mesh has 585 wavevectors, and a listed mode's share of the heat is that of all its equivalent wavevectors together. The modes nearest Γ also stand for the longer waves that the mesh misses, so their shares, and those of the lowest frequencies, depend on the mesh.", "Tunnelling between branches is in the conductivity, and is left out of the shares of the heat and of the medians.", "The grains' walls are taken to scatter every phonon. The values by axis within one grain have the bulk crystal's tunnelling.", "An element's sites are numbered in the order in which the structure lists them.", "The heat capacity and the diffusivity too are the vibrations' alone.", "Wavevectors q are in the reciprocal axes of the conventional cell.", "The remaining notes are on the crystal's structure and ground state.", "r²SCAN+U can choose the wrong magnetic order, or give one to a crystal that really has none.", "A U can give moments to a compound with one d electron that really has none, as it does the metal SrVO₃, and VO₂, whose ions really pair."], "structure": {"origin_choice": 2, "cell": {"a": 3.706, "b": 11.216, "c": 5.135}, "sites": [["Sr", "2a", 0.25, 0.25, 0.1325], ["V", "4e", 0.25, 0.5954, 0.3932], ["O", "2b", 0.25, 0.75, 0.5469], ["O", "4e", 0.25, 0.0738, 0.4841], ["O", "4e", 0.25, 0.617, 0.0757]], "relaxed_in": "r²SCAN+U (U = 1 eV on V)", "starting_structure": "a calculated one from the Open Quantum Materials Database"}, "values": {"conductivity_W_per_m_K": 3.8, "conductivity_by_axis_W_per_m_K": {"a": 5.0, "b": 3.9, "c": 2.4}, "isotopically_pure_conductivity_W_per_m_K": 3.8, "conductivity_in_100_nm_grains_W_per_m_K": 3.1, "conductivity_by_axis_within_one_100_nm_grain_W_per_m_K": {"a": 4.1, "b": 3.1, "c": 2.0}, "frequency_below_which_heat_is_carried_in_100_nm_grains_cm-1": {"50%": 89, "90%": 539}, "percent_of_heat_by_the_lowest_three_branches_in_100_nm_grains": 48, "lattice_thermal_diffusivity_mm2_per_s": 1.3, "isochoric_heat_capacity_MJ_per_m3_K": 2.84, "heat_carriers": {"median_free_path_nm": 10, "median_speed_km_per_s": 2.9, "median_lifetime_ps": 3.6, "percent_of_heat_capacity_that_carries_half_the_heat": 1.4}, "heat_carriers_along_the_best_direction": {"median_speed_km_per_s": 2.5, "median_lifetime_ps": 3.5, "percent_of_heat_capacity_that_carries_half_the_heat": 0.85}, "heat_carriers_along_the_worst_direction": {"median_speed_km_per_s": 2.2, "median_lifetime_ps": 3.8, "percent_of_heat_capacity_that_carries_half_the_heat": 0.62}, "frequency_below_which_heat_is_carried_cm-1": {"50%": 70, "90%": 505}, "percent_of_heat_by_frequency_cm-1": {"0 to 100": 64, "100 to 200": 14, "200 to 300": 3, "300 to 400": 8, "400 to 500": 1, "500 to 600": 4, "600 to 700": 3, "over 700": 3}, "percent_of_heat_by_branch": {"1": 20, "2": 19, "3": 18, "4": 6, "5": 5, "6": 2, "7 to 48": 30}, "modes_that_carry_the_most_heat": [{"branch": 3, "at": "q = (0, 1/5, 0)", "equivalent_wavevectors": 2, "frequency_cm-1": 35, "speed_km_per_s": 5.4, "lifetime_ps": 35, "percent_of_heat": 3.2}, {"branch": 3, "at": "q = (1/13, 0, 0)", "equivalent_wavevectors": 2, "frequency_cm-1": 45, "speed_km_per_s": 6.2, "lifetime_ps": 20, "percent_of_heat": 2.9}, {"branch": 1, "at": "q = (1/13, 1/5, 0)", "equivalent_wavevectors": 4, "frequency_cm-1": 27, "speed_km_per_s": 3.2, "lifetime_ps": 31, "percent_of_heat": 2.0}, {"branch": 2, "at": "q = (0, 1/5, 0)", "equivalent_wavevectors": 2, "frequency_cm-1": 27, "speed_km_per_s": 4.5, "lifetime_ps": 30, "percent_of_heat": 1.9}, {"branch": 1, "at": "q = (1/13, 0, 1/9)", "equivalent_wavevectors": 4, "frequency_cm-1": 25, "speed_km_per_s": 2.7, "lifetime_ps": 38, "percent_of_heat": 1.9}, {"branch": 2, "at": "q = (1/13, 1/5, 1/9)", "equivalent_wavevectors": 8, "frequency_cm-1": 38, "speed_km_per_s": 3.4, "lifetime_ps": 13, "percent_of_heat": 1.7}, {"branch": 2, "at": "q = (1/13, 0, 0)", "equivalent_wavevectors": 2, "frequency_cm-1": 32, "speed_km_per_s": 4.5, "lifetime_ps": 21, "percent_of_heat": 1.7}, {"branch": 3, "at": "q = (0, 0, 1/9)", "equivalent_wavevectors": 2, "frequency_cm-1": 27, "speed_km_per_s": 3.9, "lifetime_ps": 25, "percent_of_heat": 1.5}], "heat_capacity_weighted_anharmonic_linewidth_percent_of_frequency": 3.3, "cubic_forces_at_classical_thermal_displacements_percent_of_harmonic": 22, "four_phonon_percent_of_heat_carrying_phonons_scattering": 11, "tunnelling_percent_of_conductivity": 11}, "ground_state": {"method": "r²SCAN+U", "program": "dft", "energy_above_hull_meV_per_atom": 0, "magnetic_order": "antiferromagnetic"}, "notes_on_the_results": {"notes": ["The conductivity would be 15% higher without four-phonon scattering, and 1% lower in the relaxation-time approximation.", "Our own correction for the longest sound waves, which phono3py's mesh samples poorly, gives 10% of the conductivity.", "Tunnelling isn't calculated again for the mean values without four-phonon scattering, with one isotope of each element and in grains, but is held at 0.41 W/(m K).", "By the fitted force constants, the lowest optical mode at Γ is 82 cm⁻¹, moving the atoms mostly along c, with 56% of its kinetic energy on Sr, 25% on V and 20% on O; and the lowest mode of the waves that double the cell, at q = (0, 0, 1/2), is 33 cm⁻¹, with 43% of its kinetic energy on Sr, 32% on V and 25% on O (13% on O2). Under 40 cm⁻¹ the fit can be off by tens of cm⁻¹, and can hide a weak instability.", "A separate calculation of its harmonic spectrum, by frozen waves, found no imaginary mode at its own wavevectors."]}, "run_times": {"this_property": ["Drawing of randomly displaced supercells: 3 s on 4 vCPUs (Intel Xeon).", "r²SCAN+U single point, 55 runs (spin-polarised): from 17 s (48 atoms, 12 k-points) to 3.0 min (80 atoms, 10 k-points) on 16 vCPUs, summing to 52 min.", "r²SCAN+U single point, 26 runs (spin-polarised): from 53 s (48 atoms, 12 k-points) to 18 min (80 atoms, 12 k-points) on 4 vCPUs, summing to 80 min.", "r²SCAN+U single point, 9 runs (spin-polarised): from 4 s (64 atoms, 10 k-points) to 5 s (80 atoms, 10 k-points) on one H100 GPU, summing to 40 s.", "PBEsol+U single point, 4 runs (16 atoms, spin-polarised): from 8 s to 11 s (both of those: 36 k-points) on 4 vCPUs (AMD EPYC), summing to 36 s.", "PBEsol+U single point (16 atoms, 210 k-points, spin-polarised): 14 s on 16 vCPUs (AMD EPYC).", "PBEsol+U search for the lowest filling of the orbitals, 2 runs (16 atoms, 18 k-points, spin-polarised, light settings): 9 to 11 s each on 4 vCPUs (AMD EPYC).", "PBEsol+U relaxation (16 atoms, 36 k-points, spin-polarised, 6 steps): 10 s on 16 vCPUs (AMD EPYC).", "PBEsol+U single point with band energies, 3 runs (16 atoms, 210 k-points, spin-polarised): from 15 s (bands at 64 k-points) to 27 s (bands at 30 k-points) on 16 vCPUs (AMD EPYC), summing to 65 s.", "PBEsol+U DFPT permittivity and Born charges with their ground state (16 atoms, 72 k-points, 144-point k-mesh for the field's response in a reduced basis, spin-polarised): 97 s on one H100 GPU.", "phono3py and FourPhonon, phonon Boltzmann transport with three-phonon scattering and randomly sampled four-phonon processes, after a fit of force constants to given forces (16 atoms, 585 three-phonon q-points): 5.3 min on 16 vCPUs (Intel Xeon).", "Together these used 21 vCPU-hours and 2.3 min of an H100."]}}